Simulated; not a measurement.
{"formula": "Hf2V3Cr", "space_group": "R-3m", "property": "magnetocrystalline anisotropy and orbital moments", "method": {"name": "r²SCAN with spin–orbit coupling, by second variation with a local stand-in for r²SCAN's exchange–correlation kernel in the spins' response", "program": "dft", "known_error": "On 20 ferromagnetic metals in our tests, given their measured structures and orders, it had the measured easy direction for 15 and the anisotropy constant within a factor of two for 10, but another order can reverse its sign."}, "notes": ["In the calculated order, spins are opposed in all of the Cr–V pairs at 2.59 Å and in none of the V–V pairs at 2.60 Å. The real crystal's pattern can be another.", "Orbital moments are means over a site's atoms, within atomic spheres, in second variation, and positive where parallel to the atom's spin.", "The anisotropy field is 2K/M, the magnetic hardness is √(K/μ₀M²), and the bound on the energy product is for a coercivity as large as that field.", "The finest k-mesh has 2,744 points, with 65 empty bands and a smearing of 0.1 eV.", "The anisotropy is for 0 K, and includes the dipolar energy. We haven't tested the orbital moments against measurements.", "The remaining notes are on the crystal's structure and ground state.", "r²SCAN puts the magnetic metals Cr, Fe and Co too low in energy beside many of their compounds, so one that has been made can seem unstable, most of all where that element is among its competing phases.", "r²SCAN can give a metal moments that are too large, or that the real one lacks, and can choose the wrong order."], "caution": "Some of these results are doubtful; see the notes after them.", "values": {"anisotropy_constant_MJ_per_m3": 4.28, "anisotropy_energy_meV_per_magnetic_atom": 0.66, "easy_axis": "c", "direction_is_clear_of_the_k_point_error": true, "anisotropy_field_T": 45, "magnetic_hardness_parameter": 9.73, "bound_on_the_energy_product_kJ_per_m3": 11, "spin_magnetisation_T": 0.24, "orbital_moments_μB": {"spins along c": {"Hf": -0.006, "V": -0.033, "Cr": -0.075}, "spins along a": {"Hf": 0.006, "V": -0.052, "Cr": -0.031}}}, "structure": {"cell": {"a": 5.195, "c": 12.655}, "sites": [["Hf", "6c", 0, 0, 0.3752], ["V", "9d", 0.5, 0, 0.5], ["Cr", "3a", 0, 0, 0]], "relaxed_in": "r²SCAN", "starting_structure": "a calculated one from the Alexandria database"}, "ground_state": {"method": "r²SCAN", "program": "dft", "energy_above_hull_meV_per_atom": 10, "magnetic_order": "ferrimagnetic"}, "notes_on_the_results": {"notes": ["Spin–orbit coupling is added to the collinear state by second variation. In r²SCAN the spin moments within atomic spheres are Hf 0.16, V 1.02, Cr −2.20 μB. The magnetic atoms are taken to be those of V and Cr.", "The easy axis is c. Spins at right angles to it, along a, cost 0.66 meV per magnetic atom more, so K = 4.28 MJ/m³, to within about 0.15 from the k-points and their smearing.", "In meV per magnetic atom, the energy along a less that along c is made of +0.68 from spin–orbit coupling in second variation and −0.02 from the dipolar fields of every atom's moment (without a sample's shape). Half the change in each element's spin–orbit energy is Hf +0.62, V +0.07, Cr −0.05. That splits what two elements cause together equally between them, and would add up to the first part if second order were exact.", "The DFT code's own check of how the spins respond is poor here, so second variation may be far off a self-consistent result."]}, "run_times": {"this_property": ["r²SCAN single point with force-theorem magnetic anisotropy (6 atoms, 7×7×7 k-mesh, spin-polarised): 50 s on 4 vCPUs (AMD EPYC).", "r²SCAN single point with force-theorem magnetic anisotropy (6 atoms, 7×7×7 k-mesh, 14×14×14 k-mesh for the non-self-consistent bands, spin-polarised): 50 s on 16 vCPUs (AMD EPYC).", "pymatgen, Ewald sums of magnetic dipoles: 1 s on 4 vCPUs (Intel Xeon).", "Together these used 17 vCPU-minutes."]}}